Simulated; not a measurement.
{"formula": "ZrSiO4", "space_group": "I4_1/amd", "property": "a dopant's or impurity's charge states, levels and formation energy", "of": {"defect": "Mg on Si's site"}, "series": ["Guests on Si's site in ZrSiO4 (I4_1/amd)", "Mg on Si's site in different crystals"], "results": {"r²SCAN": {"method": {"name": "r²SCAN supercell at one k-point, searched from several starting structures in PBEsol, corrected for its size, and set against HSE06's band edges, with the energies of the states that are stable or nearly so from a larger supercell of 252 atoms", "program": "VASP 6.6.1 for the supercells and the alignment of the band edges, and our DFT code for the host's permittivities, gap in HSE06 and competing phases, with our own scripts for the search, the relaxations and the size correction", "known_error": "As it's run here, against 16 measured levels of s and p elements on a site (12 in Si or Ge), this method was 0.09 eV off on average, or 7% of the gap (34% at worst), where guessing mid-gap is 31% off. That passed our mark. It gave no value for 2 more. The tests of the method as it's run here weren't blind: the calculation, and our rules for which values count, were refined after results on those cases had been seen, though nothing was fitted to them. Localised holes have come out as much as 0.8 eV too deep, which for Zn in Ga₂O₃ was 108% of the measured depth. Formation energies were checked only for 8 interstitial 3d metals in Si, and were 0.43 eV (16%) from measured ones on average, and mostly too low.", "formation_energies": "They are VASP's, all raised by 0.05 eV, which is our DFT code's difference from it on single points at a charge of −2, each with its own elements. That is because VASP's PAW files here are lighter. At a charge of +3 the shifted energy still lies about 0.12 eV above our DFT code's."}, "values": {"host_band_gap_in_HSE06_eV": 6.45, "stable_charges": null, "transition_levels": [{"charges": "+2/+1", "above_valence_band_eV": 1.07, "below_conduction_band_eV": 5.38}, {"charges": "+1/0", "above_valence_band_eV": null, "below_conduction_band_eV": null}, {"charges": "0/-1", "above_valence_band_eV": null, "below_conduction_band_eV": null}, {"charges": "-1/-2", "rests_on": "the carrier's orbital in the distorted cell without it, which avoids self-interaction", "above_valence_band_eV": 1.69, "below_conduction_band_eV": 4.75, "kind": "hole localised at the defect"}], "formation_energy_with_fermi_level_at_valence_band_top_eV": {"+2": 2.38, "+1": 3.45, "0": null, "-1": 6.44, "-2": 8.13}, "formation_energy_with_fermi_level_in_mid_gap_eV": 1.68, "growth_for_these_energies": {"favours_the_defect": "most", "chemical_potentials_from_elements_at_0_K_eV": {"Mg": -5.03, "Si": -7.11}, "in_equilibrium_with": ["O₂ gas at 1000 K and 1 bar", "solid Mg₂SiO₄ from the Materials Project", "solid ZrO₂ from the Materials Project"]}, "unpaired_electrons": {"+2": 0, "+1": 1, "0": 0, "-1": 1, "-2": 0}, "capture_of_a_carrier": {"charge_before": -1, "captures": "electron", "zero_phonon_line_eV": 4.75, "relaxation_energy_eV": 1.3, "mean_phonon_energy_meV": 59, "huang_rhys_factor": 22.0, "emission_peak_if_radiative_eV": 3.46, "emission_width_at_300_K_eV": 0.72}}, "bader_charges": {"method": "Bader's partition of r²SCAN's density in our DFT code, on VASP's structures and spins, in units of e. They are usually much smaller than formal charges.", "by_the_cell's_charge": {"+3": {"guest": 1.74, "atom_that_it_replaces": 3.32, "nearest_neighbours": [{"element": "O", "count": 4, "mean_charge": -1.28, "in_the_perfect_crystal": -1.52}]}, "+2": {"guest": 1.74, "atom_that_it_replaces": 3.32, "nearest_neighbours": [{"element": "O", "count": 4, "mean_charge": -1.35, "in_the_perfect_crystal": -1.52}]}, "+1": {"guest": 1.74, "atom_that_it_replaces": 3.32, "nearest_neighbours": [{"element": "O", "count": 4, "mean_charge": -1.47, "in_the_perfect_crystal": -1.52}]}, "−2": {"guest": 1.73, "atom_that_it_replaces": 3.32, "nearest_neighbours": [{"element": "O", "count": 4, "mean_charge": -1.36, "in_the_perfect_crystal": -1.52}]}}}, "second_code": {"method": "Our DFT code repeated the stable states in r²SCAN as single points on VASP's structures and spins, with its own PAW files and its own energies of the elements. It then searched each for a lower electronic state, with the spin free and the atoms held. The structures, the band edges, any change in a larger supercell and any hydrogen-like estimate are taken from the first calculation, so those aren't checked. For a localised carrier only the closed shell at its structure was repeated, since its energy is taken from that.", "levels_above_valence_band": {"(+2/+1)": {"VASP_eV": 1.07, "dft_eV": 1.06, "difference_as_percent_of_the_gap": -0.1}, "(−1/−2)": {"VASP_eV": 1.69, "dft_eV": 1.67, "difference_as_percent_of_the_gap": -0.4}}, "formation_energy_from_the_elements_in_mid_gap": {"VASP_eV": 3.71, "dft_eV": 3.76, "difference_as_percent": 1.3}, "search_by_charge": {"+3": "It found no state more than 0.05 eV lower.", "+2": "It found no state more than 0.05 eV lower.", "+1": "It found no state more than 0.05 eV lower.", "−2": "It found no state more than 0.05 eV lower."}}, "g0w0": {"method": "Our DFT code ran G₀W₀ from r²SCAN, without spin–orbit coupling, on the host's own cell, with a k-mesh of 3×3×3, and on the defect's closed shells, with the supercell's 96 sites and one k-point. A closed shell's quasiparticle gives the level with the atoms held, and our own code corrects that for the cell's size, taking its charge as a point. VASP's energy of the relaxation that follows is added where an electron leaves, and subtracted where one arrives. A level that takes several electrons at once is the mean of its steps. These levels weren't converged in the cell's size or checked against measurements, and a d or f level can depend strongly on the functional from which G₀W₀ starts.", "host's_gap_eV": 7.19, "levels": {"(+2/+1)": {"r²SCAN's_level_as_percent_of_HSE06's_gap": 17, "G₀W₀'s_level_above_its_valence_band_eV": 1.54, "as_percent_of_its_gap": 21, "steps": [{"from_charge": 2, "to_charge": 1, "G₀W₀'s_level_with_the_atoms_held_eV": 4.77, "r²SCAN's_relaxation_energy_eV": 3.26, "change_in_a_larger_supercell_eV": 0.04}]}}}}, "HSE06": {"method": {"name": "HSE06 supercell at one k-point, with the atoms relaxed from where r²SCAN left them after a search in PBEsol, and corrected for its size, with r²SCAN's changes of energy in a larger supercell of 252 atoms", "program": "Our DFT code, after the semilocal runs in VASP 6.6.1, with our own scripts for the search, the relaxations and the size correction", "known_error": "As it's run here, against 18 measured levels of s and p elements on a site (13 in Si or Ge), this method was 0.08 eV off on average, or 9% of the gap (36% at worst), and mostly too high, where guessing mid-gap is 32% off. That passed our mark. The tests of the method as it's run here weren't blind: the calculation, and our rules for which values count, were refined after results on those cases had been seen, though nothing was fitted to them. It usually binds a localised hole less deeply than the study in r²SCAN does."}, "values": {"host_band_gap_eV": 6.46, "stable_charges": null, "transition_levels": [{"charges": "+2/+1", "above_valence_band_eV": 1.08, "below_conduction_band_eV": 5.38}, {"charges": "+1/-2", "above_valence_band_eV": null, "below_conduction_band_eV": null}]}}, "DD-RSH-CAM": {"method": {"name": "DD-RSH-CAM supercell at one k-point, with the atoms relaxed from where r²SCAN left them after a search in PBEsol, and corrected for its size, with r²SCAN's changes of energy in a larger supercell of 252 atoms", "program": "Our DFT code, after the semilocal runs in VASP 6.6.1, with our own scripts for the search, the relaxations and the size correction", "known_error": "As it's run here, against 16 measured levels of s and p elements on a site (13 in Si or Ge), this method was 0.10 eV off on average, or 10% of the gap (42% at worst), and mostly too high, where guessing mid-gap is 31% off. That passed our mark. It gave no value for 2 more. The tests of the method as it's run here weren't blind: the calculation, and our rules for which values count, were refined after results on those cases had been seen, though nothing was fitted to them. Localised holes have come out over 1 eV too deep, which for Li in MgO is over 150% of the measured depth."}, "values": {"host_band_gap_eV": 8.0, "stable_charges": null, "transition_levels": [{"charges": "+2/+1", "above_valence_band_eV": 1.84, "below_conduction_band_eV": 6.16}, {"charges": "+1/-2", "above_valence_band_eV": null, "below_conduction_band_eV": null}]}}}, "formation_energy_from_the_elements_in_mid_gap": {"about": "The guest comes from its element at 0 K, and any atom that it replaces returns to its own, so no compound limits their chemical potentials. The Fermi level is in the middle of HSE06's gap, and each method has its own lowest charge there. The elements have r²SCAN's structures and magnetic orders in each method, but for weak moments and moves worth under 0.05 eV, and any change that r²SCAN found in a larger supercell is added in each. Unless it's noted otherwise, the r²SCAN and rev-vdW-DF2 values are VASP's, shifted by our DFT code's difference from it on single points in r²SCAN. The HSE06 value comes from the same code and supercells as its levels, with no dispersion forces. The rev-vdW-DF2 value comes from single points in VASP on r²SCAN's structures and spins, at each charge within 0.5 eV of the lowest in r²SCAN. HSE06's and rev-vdW-DF2's formation energies haven't been checked against measurements.", "r²SCAN": {"program": "VASP, shifted towards our DFT code", "charge": -2, "energy_eV": 3.76}, "HSE06": {"program": "our DFT code", "charge": -2, "energy_eV": 3.83, "by_charge_with_fermi_level_at_valence_band_top_eV": {"−2": 10.29}}, "rev-vdW-DF2": {"program": "VASP, shifted towards our DFT code", "charge": -2, "energy_eV": 3.56}, "agreement": {"on_the_sign": "they agree", "spread_eV": 0.27, "spread_as_percent_of_the_mean_size": 7}}, "explaining_quantities": {"about": "These are for the first supercell, and the charges that came out stable, except those whose energy is only an estimate. Each functional relaxes from the last one's structure, and stops once it's predicted to gain under 8 meV more (16 in r²SCAN, after its first step), so distances may be a few hundredths of an Å off its own minimum, or still the last one's. One k-point can split bonds that should be equal, by as much as 6% for a soft centre in a narrow gap, and so a splitting of that size doesn't show a real distortion. A guest's move off its site may be false too. Orbitals are Kohn–Sham ones at the supercell's one k-point, which misses the band edges, and count from that functional's own valence-band top with no correction for the cell's charge, so they aren't transition levels. The nearest atoms needn't all be bonded.", "host_band_edges_on_r²SCAN's_structure_with_the_mean_potentials_aligned": {"r²SCAN": {"valence_band_top_eV": 0.0, "conduction_band_bottom_eV": 5.23}, "HSE06": {"valence_band_top_eV": -0.82, "conduction_band_bottom_eV": 5.63}}, "host_static_permittivity_in_r²SCAN_principal_values": [11.9, 12.6, 12.6], "r²SCAN": {"moments_and_shares": "within VASP's atomic spheres", "nearest_atoms_of_the_replaced_atom_Å": {"O": [1.62, 1.62, 1.62, 1.62]}, "by_charge": {"+3": {"is_settled": false, "nearest_atoms_Å": {"O": [1.84, 1.94, 2.01, 2.05, 2.25]}, "guest_off_its_site_Å": 1.97, "largest_move_of_a_host_atom_Å": 1.58, "the_cell's_moment_μB": 1, "moment_on_the_guest_μB": 0.0, "highest_filled_orbital": {"eV": -0.06, "percent_on_the_guest": 0}, "lowest_empty_orbital": {"eV": 0.67, "percent_on_the_guest": 0}}, "+2": {"is_settled": false, "nearest_atoms_Å": {"O": [1.83, 1.93, 1.96, 2.0]}, "guest_off_its_site_Å": 1.78, "largest_move_of_a_host_atom_Å": 1.58, "the_cell's_moment_μB": 0, "highest_filled_orbital": {"eV": 0.51, "percent_on_the_guest": 0}, "lowest_empty_orbital": {"eV": 3.04, "percent_on_the_guest": 0}}, "+1": {"is_settled": false, "nearest_atoms_Å": {"O": [1.83, 1.84, 2.04, 2.05]}, "guest_off_its_site_Å": 1.56, "largest_move_of_a_host_atom_Å": 1.29, "the_cell's_moment_μB": 1, "moment_on_the_guest_μB": 0.0, "highest_filled_orbital": {"eV": 0.99, "percent_on_the_guest": 0}, "lowest_empty_orbital": {"eV": 2.57, "percent_on_the_guest": 0}}, "-1": {"is_settled": false, "nearest_atoms_Å": {"O": [1.82, 1.83, 1.83, 1.89]}, "guest_off_its_site_Å": 0.15, "largest_move_of_a_host_atom_Å": 0.3, "percent_of_the_trapped_carrier_on_the_guest": 0}, "-2": {"is_settled": false, "nearest_atoms_Å": {"O": [1.84, 1.84, 1.84, 1.85]}, "guest_off_its_site_Å": 0.0, "largest_move_of_a_host_atom_Å": 0.24, "the_cell's_moment_μB": 0, "highest_filled_orbital": {"eV": 0.11, "percent_on_the_guest": 0}, "lowest_empty_orbital": {"eV": 5.25, "percent_on_the_guest": 0}}}}, "HSE06": {"moments_and_shares": "Hirshfeld's and Voronoi's, in our DFT code", "nearest_atoms_of_the_replaced_atom_Å": {"O": [1.62, 1.62, 1.62, 1.62]}, "by_charge": {"+4": {"is_settled": false, "nearest_atoms_Å": {"O": [1.91, 1.93, 2.04, 2.12, 2.16, 2.18]}, "guest_off_its_site_Å": 2.13, "largest_move_of_a_host_atom_Å": 1.54, "the_cell's_moment_μB": 0, "highest_filled_orbital": {"eV": -0.05, "percent_on_the_guest": 0}, "lowest_empty_orbital": {"eV": 2.39, "percent_on_the_guest": 0}}, "+3": {"is_settled": false, "nearest_atoms_Å": {"O": [1.84, 1.94, 2.02, 2.07, 2.27]}, "guest_off_its_site_Å": 1.98, "largest_move_of_a_host_atom_Å": 1.58, "the_cell's_moment_μB": 1, "moment_on_the_guest_μB": 0.0, "highest_filled_orbital": {"eV": -0.01, "percent_on_the_guest": 0}, "lowest_empty_orbital": {"eV": 2.39, "percent_on_the_guest": 0}}, "+2": {"is_settled": false, "nearest_atoms_Å": {"O": [1.83, 1.92, 1.97, 1.98]}, "guest_off_its_site_Å": 1.74, "largest_move_of_a_host_atom_Å": 1.53, "the_cell's_moment_μB": 0, "highest_filled_orbital": {"eV": 0.65, "percent_on_the_guest": 1}, "lowest_empty_orbital": {"eV": 5.25, "percent_on_the_guest": 1}}, "+1": {"is_settled": false, "nearest_atoms_Å": {"O": [1.83, 1.83, 2.03, 2.04]}, "guest_off_its_site_Å": 1.57, "largest_move_of_a_host_atom_Å": 1.37, "the_cell's_moment_μB": 1, "moment_on_the_guest_μB": 0.0, "highest_filled_orbital": {"eV": 1.07, "percent_on_the_guest": 0}, "lowest_empty_orbital": {"eV": 4.33, "percent_on_the_guest": 0}}, "-2": {"is_settled": false, "nearest_atoms_Å": {"O": [1.85, 1.85, 1.85, 1.85]}, "guest_off_its_site_Å": 0.0, "largest_move_of_a_host_atom_Å": 0.25, "the_cell's_moment_μB": 0, "highest_filled_orbital": {"eV": 0.15, "percent_on_the_guest": 0}, "lowest_empty_orbital": {"eV": 6.47, "percent_on_the_guest": 0}}}}, "DD-RSH-CAM": {"moments_and_shares": "Hirshfeld's and Voronoi's, in our DFT code", "nearest_atoms_of_the_replaced_atom_Å": {"O": [1.62, 1.62, 1.62, 1.62]}, "by_charge": {"+4": {"is_settled": false, "nearest_atoms_Å": {"O": [1.9, 1.91, 2.03, 2.11, 2.14, 2.18]}, "guest_off_its_site_Å": 2.17, "largest_move_of_a_host_atom_Å": 1.58, "the_cell's_moment_μB": 0, "highest_filled_orbital": {"eV": -0.02, "percent_on_the_guest": 0}, "lowest_empty_orbital": {"eV": 4.47, "percent_on_the_guest": 0}}, "+3": {"is_settled": false, "nearest_atoms_Å": {"O": [1.82, 1.93, 2.0, 2.05]}, "guest_off_its_site_Å": 1.97, "largest_move_of_a_host_atom_Å": 1.6, "the_cell's_moment_μB": 1, "moment_on_the_guest_μB": 0.0, "highest_filled_orbital": {"eV": 0.0, "percent_on_the_guest": 0}, "lowest_empty_orbital": {"eV": 4.47, "percent_on_the_guest": 0}}, "+2": {"is_settled": false, "nearest_atoms_Å": {"O": [1.82, 1.91, 1.96, 1.96]}, "guest_off_its_site_Å": 1.73, "largest_move_of_a_host_atom_Å": 1.54, "the_cell's_moment_μB": 0, "highest_filled_orbital": {"eV": 0.64, "percent_on_the_guest": 1}, "lowest_empty_orbital": {"eV": 6.96, "percent_on_the_guest": 1}}, "+1": {"is_settled": false, "nearest_atoms_Å": {"O": [1.82, 1.83, 2.02, 2.03]}, "guest_off_its_site_Å": 1.59, "largest_move_of_a_host_atom_Å": 1.43, "the_cell's_moment_μB": 1, "moment_on_the_guest_μB": 0.0, "highest_filled_orbital": {"eV": 1.04, "percent_on_the_guest": 0}, "lowest_empty_orbital": {"eV": 6.54, "percent_on_the_guest": 0}}, "-2": {"is_settled": false, "nearest_atoms_Å": {"O": [1.86, 1.86, 1.86, 1.86]}, "guest_off_its_site_Å": 0.0, "largest_move_of_a_host_atom_Å": 0.26, "the_cell's_moment_μB": 0, "highest_filled_orbital": {"eV": 0.17, "percent_on_the_guest": 0}, "lowest_empty_orbital": {"eV": 8.0, "percent_on_the_guest": 0}}}}}, "structure": {"host": {"relaxed_in": "r²SCAN", "relaxed_by": "our DFT code", "origin_choice": 2, "cell": {"a": 6.623, "c": 5.988}, "sites": [["Zr", "4a", 0, 0.75, 0.125], ["Si", "4b", 0, 0.25, 0.375], ["O", "16h", 0, 0.066, 0.1958]], "starting_structure": "a measured one from the Crystallography Open Database"}, "defect_in_r²SCAN": {"supercell_vectors_Å": [[6.623, -6.623, 5.988], [6.623, 6.623, 5.988], [-6.623, -6.623, 5.988]], "the_16_nearest_atoms_from_the_guest_by_charge_Å": {"+3, not settled": [["O", -1.66, 0.06, -0.79], ["O", 1.93, -0.11, 0.17], ["O", -0.19, 1.77, 0.95], ["O", -0.61, -1.27, 1.5], ["O", 0.63, -1.16, -1.82], ["O", 0.66, 1.88, -1.35], ["Si", 2.0, -1.34, -0.96], ["O", -1.22, -2.44, -0.35], ["O", -1.53, -2.16, 0.89], ["Zr", -1.56, 2.08, -1.09], ["Zr", 1.99, 2.12, 0.56], ["Zr", -1.47, -1.12, -2.47], ["Si", -1.43, 1.97, 2.01], ["O", 1.94, -2.51, 0.16], ["O", 1.93, 0.78, 2.46], ["Zr", 2.08, -1.33, 2.08]], "+2, not settled": [["O", -1.5, 0.16, -1.04], ["O", -0.24, -1.35, 1.37], ["O", 1.96, -0.05, -0.12], ["O", -0.07, 1.88, 0.68], ["O", -1.41, -2.08, 0.58], ["O", 0.79, -1.16, -2.19], ["O", 0.79, 2.02, -1.63], ["Si", 2.09, -1.27, -1.23], ["O", -1.1, -2.42, -0.72], ["Zr", -1.4, 2.16, -1.37], ["Si", -1.32, 2.06, 1.74], ["Zr", 2.1, 2.18, 0.27], ["O", 2.03, 0.83, 2.17], ["Zr", 2.14, -1.3, 1.81], ["Zr", -1.32, -1.08, -2.69], ["O", -1.36, 0.8, 2.77]], "+1, not settled": [["O", -1.17, 0.25, -1.38], ["O", 0.23, -1.24, 1.34], ["O", 0.12, 2.0, 0.39], ["O", 2.0, 0.07, -0.44], ["O", -1.79, -1.84, 0.1], ["Si", -1.13, 2.19, 1.45], ["O", -1.16, 0.9, 2.45], ["O", -1.31, -2.32, -1.06], ["Si", 2.22, -1.17, -1.51], ["O", 0.98, -1.2, -2.54], ["Zr", 2.26, -1.19, 1.6], ["Zr", -1.15, 2.23, -1.67], ["O", 2.25, 0.95, 1.88], ["O", 1.0, 2.25, -1.95], ["Zr", 2.27, 2.24, -0.04], ["O", -2.32, 2.24, 0.37]], "-1, not settled": [["O", 0.0, 1.18, -1.39], ["O", -1.32, -0.15, 1.26], ["O", 1.32, -0.15, 1.26], ["O", 0.0, -1.44, -1.23], ["Zr", 0.0, -0.15, 2.95], ["Zr", 0.0, -0.08, -3.08], ["O", 0.0, 1.97, 2.55], ["O", -2.07, -0.2, -2.59], ["O", 2.07, -0.2, -2.59], ["O", 1.22, 3.13, 0.39], ["O", -1.22, 3.13, 0.39], ["O", 0.0, -2.26, 2.56], ["Si", 0.0, 3.16, 1.45], ["O", -3.28, 1.08, -0.46], ["O", 3.28, 1.08, -0.46], ["Zr", 0.0, 3.14, -1.6]], "-2, not settled": [["O", 0.0, 1.31, -1.29], ["O", -1.32, 0.0, 1.29], ["O", 1.31, -0.01, 1.29], ["O", 0.0, -1.32, -1.29], ["Zr", 0.0, 0.0, -2.97], ["Zr", 0.0, -0.01, 2.97], ["O", 0.0, 2.11, 2.59], ["O", 2.12, -0.01, -2.59], ["O", -2.12, 0.0, -2.59], ["O", 0.0, -2.12, 2.59], ["O", 3.29, 1.22, -0.43], ["O", 1.22, 3.29, 0.43], ["O", -1.23, 3.29, 0.43], ["O", -3.29, 1.22, -0.43], ["O", 1.23, -3.29, 0.43], ["O", 3.29, -1.23, -0.43]]}}}, "notes": {"on all the methods": ["Charges from +4 to −2 were calculated, in a supercell of 96 atoms whose images lie 11.1 Å apart. There, at one mean-value k-point, away from Γ, VASP relaxed 90 defect structures with PBEsol, and then, with r²SCAN, the best at each charge that the defect held. A relaxation stops, often at its first step in the second functional, once it is predicted to gain under 4 meV more in the first or 8 meV in the second (16 after its first step), and that gain is counted. One that runs out of steps may have up to 50 meV left. The size correction (after Kumagai and Oba) uses a static permittivity of 11.9 to 12.6 by axis. Of the structures in PBEsol, 44 began from random distortions, at charges of +3, +2, +1, −1 and −2, and 13 of these came to no usable end. Where PBEsol left other forms near the best there, the lowest few were relaxed in r²SCAN too. Last, ten in PBEsol began from the best structure of a nearby charge. That stage found no clearly lower state that is counted.", "Only the nearest neighbours are listed, so longer bonds may be left out.", "Every value leaves out spin–orbit coupling, which in r²SCAN hardly changes the host's gap.", "The host was relaxed with its symmetry kept. On a coarser k-mesh that both codes took, VASP's gap with the supercell's PAW files differs from our DFT code's in HSE06 by +0.007 eV (+0.1%), and in DD-RSH-CAM by +0.024 eV (+0.3%).", "DD-RSH-CAM's share of exact exchange comes from the electronic permittivity in r²SCAN, and wasn't made self-consistent. Fitted to the screening in the random-phase approximation on r²SCAN's bands, its inverse range is 1.47 Å⁻¹.", "The search can still miss a lower structure. In 91 settled defects of a random sample, twelve further random starting structures at each charge that they held lowered the least energy at some Fermi level by over 0.1 eV in 11, in r²SCAN's first supercell. The median of those falls was 0.4 eV (17% of the gap), and the largest 1.9 eV. Counting unstable charges too, 27 of 424 states fell by over 0.1 eV. This record's values include no such further random structures.", "To scale any error here, 0.1 eV is 1.6% of this crystal's gap in HSE06. The tests and other runs of ours that the methods' notes cite mostly used earlier builds of the programs."], "on r²SCAN": ["Aligned by the mean electrostatic potential, HSE06's valence-band top lies 0.82 eV below r²SCAN's, and its conduction-band bottom 0.40 eV above r²SCAN's, whose gap is 5.23 eV with the supercell's settings. Unless it is said below, a deep level stays put while those edges move, so its depth changes by that edge's shift.", "With r²SCAN, VASP also relaxed the states that are stable or nearly so in a larger supercell, of 252 atoms whose images lie 14.5 Å apart, and corrected them likewise. That changed their energies by +0.05 eV at +3, −0.10 eV at +2, −0.06 eV at +1, −0.08 eV at 0, −0.02 eV at −1 with the hole trapped and +0.05 eV at −2. The results include those changes, while the structures and the relaxation that follows a capture are the first cell's. Any other charge takes the change of the nearest one that was repeated without a trapped carrier. Counting from the valence-band top, the first cell alone gave (+3/+2) at 0.72 eV; (+2/+1) at 1.03 eV; (+1/−1) at 1.47 eV; (−1/−2) at 1.63 eV. Not all of that is settled. A still larger cell might move (+3/+2) by up to as much again, either way.", "At the level (−1/−2) the hole is localised on a single O (one with 1 Mg and 2 Zr neighbours). Its energy is taken from the orbital that it empties, in the distorted cell with that orbital filled, since r²SCAN would spread it out, and moves with the valence-band top from r²SCAN to HSE06.", "At a charge of −2, it has 4 O at 1.84 Å, where Si had 4 O at 1.62 Å. At a charge of +1, with one unpaired electron and 89% of the atoms' spin on two O, it has 4 O at 1.83 to 2.05 Å, where Si had 4 O at 1.62 Å (of which 2 O are now 2.57 to 2.86 Å away), and lies 1.6 Å off the site, and one O atom has moved 1.3 Å off its site, and two O have formed a bond of 1.34 Å. At a charge of +2, it has 4 O at 1.83 to 2.00 Å, where Si had 4 O at 1.62 Å (of which 2 O are now 2.58 to 2.75 Å away), and lies 1.8 Å off the site, and one O atom has moved 1.6 Å off its site, and two O have formed a bond of 1.38 Å. At a charge of +3, with one unpaired electron and 87% of the atoms' spin on three O, it has 4 O at 1.84 to 2.05 Å, where Si had 4 O at 1.62 Å (of which 2 O are now 2.75 to 2.79 Å away), and lies 2.0 Å off the site, and one O atom has moved 1.6 Å off its site, and two O have formed a bond of 1.32 Å. At a charge of −1 the defect has the localised hole. 80% of its orbital is on one O. The O's bond to Mg, of 1.85 Å, lengthens by 0.05 Å, and its 2 bonds to Zr, of 1.96 to 2.13 Å, lengthen by 0.18 Å.", "At a charge of −1 the defect can capture an electron from the conduction-band bottom, which frees 4.75 eV. The atoms then move, by 2.2 amu^½ Å in mass-weighted distance, and give 1.30 eV to phonons, so the emission peaks at 3.46 eV. Of that relaxation, 0.39 eV is the correction for the cell's size, mostly for the ions' polarisation beyond it. The motion and its forces are only those within the cell. By the forces that set off that motion, the phonons' mean energy is 59 meV, and so the Huang–Rhys factor is 22. That makes the band 0.65 eV wide at half its height in the cold, and 0.72 eV at 300 K. The two states' parabolas cross 2.3 eV up, which is the classical barrier to capture without light. Any error in HSE06's gap passes into these energies. Stiff modes rule the phonons' mean energy, so the Huang–Rhys factor is a lower bound. The electron is taken from its band's edge, though by this method it first traps itself in this crystal, by 0.57 eV, which would lower the zero-phonon line by as much. In our tests of an earlier version of this method in GaN, emission peaks were 0.15 to 0.9 eV too low, or 4 to 26% of its gap.", "At a charge of +3 the last hole lies on the host, is repelled by the defect, and is bound by less than the valence-band top moves from r²SCAN to HSE06, so that charge isn't counted. The closed shell at a charge of 0 came out unstable beside a stable open one, from whose structure it may not have been started. So a lower form or spin of it may have been missed, and its energy and levels aren't settled. By this method a hole also traps itself in the perfect crystal, by 0.32 eV, so no more than the rest of its depth binds it to the defect. Whether a charge more positive than +2 is stable isn't known, since that turns on an energy that this method can't give.", "These numbers aren't settled, and are only for information. The charges that came out stable are +3, +2, +1, −1 and −2. With the Fermi level at the valence-band top, the formation energy came out at 1.80 eV at a charge of +3 and 5.91 eV at 0. Counted from the valence-band top, the runs put the level (+3/+2) at 0.57 eV and the level (+1/−1) at 1.50 eV.", "O₂ is taken as no richer than at 1000 K and 1 bar, and all else is at 0 K. With the Fermi level less than 2.38 eV below the conduction-band bottom its energy is below zero, so it would form until it had pushed the Fermi level back.", "The supercell's shape and volume were held, and the strain around this Mg reaches its images, so the formation energies may be too high or too low.", "Its structure at a charge of 0 isn't described here, and may differ by bonds that are broken or made. HSE06 often makes so wide a gap too narrow, by a few tenths of an eV or, in the widest, by over 2 eV, so levels may lie further from one edge or both than is given, and one just inside the true gap may be missed. The edges' error also passes into the formation energies of charged states, and of those with a shallow or localised carrier.", "At a charge of +2, some of the holes are in a bond between the host's own O atoms. In r²SCAN the lowest such bond that we found in the perfect crystal, calculated likewise, has its own level (+2/0) 0.14 eV below the valence-band top. The perfect crystal wasn't tried with several such bonds, which may attract each other, so a level at which a second one forms may still be the host's.", "The chemical potentials rest on energies at 0 K in r²SCAN, by our DFT code, of the elements, the host and any competing phases, each relaxed within its symmetry and searched for lower magnetic states in small cells. Those phases were picked from lists of known and predicted crystals by earlier calculations and learned potentials' estimates, so one may have been missed. Unmeasured cells that seem to be only the host with a little of the guest weren't counted.", "Between the charges +3 and +2 this Mg's Bader charge changes by only 0.01 e, so the carriers that make that difference probably lie mostly on the host's atoms.", "Between the charges +2 and +1 this Mg's Bader charge changes by only 0.01 e, so the carriers that make that difference probably lie mostly on the host's atoms.", "Between the charges +1 and −2 this Mg's Bader charge changes by only 0.01 e, so the carriers that make that difference probably lie mostly on the host's atoms.", "At a charge of +3 it has moved so far that it is really an interstitial beside a vacancy.", "This Mg has no valence electron left to give once the defect's charge is −2, so at +2 the further holes are on the host's atoms."], "on HSE06": ["Our DFT code then relaxed the perfect cell and eight of the defect's structures in HSE06, on the same lattice. The perfect cell's atoms moved by up to 0.01 Å, which gained 0.02 eV, and the defect's structures were given the same moves beforehand. The valence-band top and the gap of 6.46 eV are HSE06's by our DFT code for the crystal's own cell, whose atoms were relaxed likewise, but on a k-mesh and with its symmetry kept. That widened the gap by 0.01 eV.", "The study in r²SCAN has these doubts. At a charge of +3 the last hole lies on the host, is repelled by the defect, and is bound by less than the valence-band top moves from r²SCAN to HSE06, so that charge isn't counted. The closed shell at a charge of 0 came out unstable beside a stable open one, from whose structure it may not have been started. So a lower form or spin of it may have been missed, and its energy and levels aren't settled. By this method a hole also traps itself in the perfect crystal, by 0.32 eV, so no more than the rest of its depth binds it to the defect. Whether a charge more positive than +2 is stable isn't known, since that turns on an energy that this method can't give. The hybrid started only from its structures, so a level beside a charge of 0 isn't settled here either.", "A charge of +4 or +3 isn't counted, since in r²SCAN the last carrier at +3 lies on the host, and is repelled by the defect.", "At each structure's end our DFT code searched for a lower electronic state, with the net spin free. The atoms were held in that search, so it can miss a state that is lower only once they have moved. At a charge of +4 the state that counts is that search's, with opposed moments and no net spin, and lies 0.93 eV below the state with no net spin from which the search began, which is part of its gain on relaxing.", "With r²SCAN, VASP also relaxed the states that are stable or nearly so in a larger supercell, of 252 atoms whose images lie 14.5 Å apart, and corrected them likewise. That changed their energies by +0.05 eV at +3, −0.10 eV at +2, −0.06 eV at +1, −0.08 eV at 0, −0.02 eV at −1 and +0.05 eV at −2. HSE06 wasn't run in that cell, and its energies at those charges are given the same changes. A still larger cell might move a level by up to as much again, either way. Any other charge takes the change of the nearest one that was repeated without a trapped carrier. Where its own hole is spread and not trapped, that state takes the change of the one without it.", "As the Fermi level rises through the gap, the defect's charge seems to go from +4 to +3, then +2, then +1, then −2. (+4/+3) isn't settled, and came out 0.19 eV above the valence-band top and 6.27 eV below the conduction-band bottom. (+3/+2) isn't settled, and came out 0.66 eV above the valence-band top and 5.80 eV below the conduction-band bottom. (+2/+1) lies 1.08 eV above the valence-band top and 5.38 eV below the conduction-band bottom. (+1/−2) isn't settled, and came out 1.65 eV above the valence-band top and 4.80 eV below the conduction-band bottom. It takes more than one electron at once (negative U), and there the charge 0 lies 1.06 eV higher and −1 lies 0.27 eV higher.", "Counting from the valence-band top, the study from r²SCAN's energies, in HSE06's gap of 6.45 eV on r²SCAN's structure, has (+3/+2) at 0.57 eV; (+2/+1) at 1.07 eV; (+1/−1) at 1.50 eV; (−1/−2) at 1.69 eV. That study's energy at a charge of −1 isn't plain r²SCAN's, whose self-interaction tends to spread a carrier. The trapped hole's energy is taken from its orbital, as calculated in the same structure without that carrier. Not all of that study's levels are settled.", "At a charge of −2, it has 4 O at 1.85 Å, where Si had 4 O at 1.62 Å. At a charge of +1, with one unpaired electron and 91% of the atoms' spin on two O, it has 4 O at 1.83 to 2.04 Å, where Si had 4 O at 1.62 Å (of which 2 O are now 2.58 to 2.88 Å away), and lies 1.6 Å off the site, and one O atom has moved 1.4 Å off its site, and two O have formed a bond of 1.30 Å. At a charge of +2, it has 4 O at 1.83 to 1.98 Å, where Si had 4 O at 1.62 Å (of which 2 O are now 2.52 to 2.75 Å away), and lies 1.7 Å off the site, and one O atom has moved 1.5 Å off its site, and two O have formed a bond of 1.36 Å. At a charge of +3, with one unpaired electron and 91% of the atoms' spin on three O, it has 4 O at 1.84 to 2.07 Å, where Si had 4 O at 1.62 Å (of which 2 O are now 2.75 to 2.78 Å away), and lies 2.0 Å off the site, and one O atom has moved 1.6 Å off its site, and two O have formed a bond of 1.27 Å. At a charge of +4, it has 6 O at 1.91 to 2.18 Å, where Si had 4 O at 1.62 Å (of which 2 O are now 2.88 to 2.94 Å away), and lies 2.1 Å off the site, and one O atom has moved 1.5 Å off its site, and two O have formed a bond of 1.28 Å.", "The defect's own relaxation in HSE06 gained 1.64 eV at +4, 0.13 eV at +3, 0.13 eV at +2, 0.08 eV at +1, 0.02 eV at 0, 0.02 eV at −1 and 0.01 eV at −2. With self-interaction taken out, the study in r²SCAN traps a hole 1.69 eV from the valence-band top, at a charge of −1. Methods can differ by half an eV or more on such a carrier, even on one structure.", "The following capture's numbers are only for information, and aren't settled, since one of its two states isn't counted as stable. At a charge of −1 the defect can capture an electron from the conduction-band bottom, which frees 5.07 eV. Of that relaxation, 0.36 eV is the correction for the cell's size, mostly for the ions' polarisation beyond it. The motion and its forces are only those within the cell. By the forces that set off that motion, the phonons' mean energy is 57 meV, and so the Huang–Rhys factor is 26. That makes the band 0.68 eV wide at half its height in the cold, and 0.76 eV at 300 K. The two states' parabolas cross 2.3 eV up, which is the classical barrier to capture without light. Any error in HSE06's gap passes into these energies. This capture is at the level (−1/−2), 1.39 eV above the valence-band top and 5.07 eV below the conduction-band bottom. That isn't among the levels above, since the state at a charge of −1 misses being stable by 0.27 eV where it comes nearest. In that state, with one unpaired electron and 84% of the atoms' spin on one O, it has 4 O at 1.82 to 1.93 Å, where Si had 4 O at 1.62 Å.", "That near the valence-band top, and at so high a charge, (+4/+3) may not lie in the gap at all, given the error of the correction for the cell's size.", "HSE06 often makes so wide a gap too narrow, by a few tenths of an eV or, in the widest, by over 2 eV, so levels may lie further from one edge or both than is given, and one just inside the true gap may be missed.", "The search can miss holes that are trapped on separate anions, and the hybrid was given a further start for them only where its notes say so, on one choice of atoms. So a state with several holes may lie lower than any here, by some tenths of an eV or more, which would move or add levels on the valence band's side.", "At a charge of +2, some of the holes are in a bond between the host's own O atoms. In HSE06 the lowest such bond that we found in the perfect crystal, calculated likewise, has its own level (+2/0) 0.01 eV below the valence-band top. The perfect crystal wasn't tried with several such bonds, which may attract each other, so a level at which a second one forms may still be the host's.", "At a charge of +3 and +4 it has moved so far that it is really an interstitial beside a vacancy.", "This Mg has no valence electron left to give once the defect's charge is −2, so at +2 and +4 the further holes are on the host's atoms."], "on DD-RSH-CAM": ["Our DFT code then relaxed the perfect cell and eight of the defect's structures in DD-RSH-CAM, on the same lattice. The perfect cell's atoms moved by up to 0.01 Å, which gained 0.13 eV, and the defect's structures were given the same moves beforehand. The valence-band top and the gap of 8.00 eV are DD-RSH-CAM's by our DFT code for the crystal's own cell, whose atoms were relaxed likewise, but on a k-mesh and with its symmetry kept. That narrowed the gap by 0.01 eV. DD-RSH-CAM's share of exact exchange falls from 100% at short range to 26% at long range, which is the inverse of the crystal's electronic permittivity, and is half way between at 0.3 Å. Where a band edge is made of d levels whose shell isn't full, DD-RSH-CAM's gap can be far too wide: by 1 to 3 eV in the monoxides from MnO to NiO (Liu et al., 2020, J. Phys.: Condens. Matter 32, 015502). In our tests it is 0.7 eV too wide in TiO₂, whose shell is empty, and in LiCoO₂, whose cobalt has no moment, it is 6.5 eV where HSE06 gives 4.2.", "The study in r²SCAN has these doubts. At a charge of +3 the last hole lies on the host, is repelled by the defect, and is bound by less than the valence-band top moves from r²SCAN to HSE06, so that charge isn't counted. The closed shell at a charge of 0 came out unstable beside a stable open one, from whose structure it may not have been started. So a lower form or spin of it may have been missed, and its energy and levels aren't settled. By this method a hole also traps itself in the perfect crystal, by 0.32 eV, so no more than the rest of its depth binds it to the defect. Whether a charge more positive than +2 is stable isn't known, since that turns on an energy that this method can't give. The hybrid started only from its structures, so a level beside a charge of 0 isn't settled here either.", "A charge of +4 or +3 isn't counted, since in r²SCAN the last carrier at +3 lies on the host, and is repelled by the defect.", "At each structure's end our DFT code searched for a lower electronic state, with the net spin free. The atoms were held in that search, so it can miss a state that is lower only once they have moved. At a charge of +4 the state that counts is that search's, with opposed moments and no net spin, and lies 1.56 eV below the state with no net spin from which the search began, which is part of its gain on relaxing.", "With r²SCAN, VASP also relaxed the states that are stable or nearly so in a larger supercell, of 252 atoms whose images lie 14.5 Å apart, and corrected them likewise. That changed their energies by +0.05 eV at +3, −0.10 eV at +2, −0.06 eV at +1, −0.08 eV at 0, −0.02 eV at −1 and +0.05 eV at −2. DD-RSH-CAM wasn't run in that cell, and its energies at those charges are given the same changes. A still larger cell might move a level by up to as much again, either way. Any other charge takes the change of the nearest one that was repeated without a trapped carrier. Where its own hole is spread and not trapped, that state takes the change of the one without it.", "As the Fermi level rises through the gap, the defect's charge seems to go from +4 to +3, then +2, then +1, then −2. (+4/+3) isn't settled, and came out 1.42 eV above the valence-band top and 6.58 eV below the conduction-band bottom. (+3/+2) isn't settled, and came out 1.68 eV above the valence-band top and 6.31 eV below the conduction-band bottom. (+2/+1) lies 1.84 eV above the valence-band top and 6.16 eV below the conduction-band bottom. (+1/−2) isn't settled, and came out 2.67 eV above the valence-band top and 5.32 eV below the conduction-band bottom. It takes more than one electron at once (negative U), and there the charge 0 lies 1.34 eV higher and −1 lies 0.02 eV higher.", "Counting from the valence-band top, the study from r²SCAN's energies, in HSE06's gap of 6.4 eV, has (+3/+2) at 0.57 eV; (+2/+1) at 1.07 eV; (+1/−1) at 1.50 eV; (−1/−2) at 1.69 eV. That puts (+3/+2) 5.87 eV, (+2/+1) 5.38 eV, (+1/−1) 4.95 eV and (−1/−2) 4.75 eV below HSE06's conduction-band bottom. That study's energy at a charge of −1 isn't plain r²SCAN's, whose self-interaction tends to spread a carrier. The trapped hole's energy is taken from its orbital, as calculated in the same structure without that carrier. Not all of that study's levels are settled.", "At a charge of −2, it has 4 O at 1.86 Å, where Si had 4 O at 1.62 Å. At a charge of +1, with one unpaired electron and 94% of the atoms' spin on two O, it has 4 O at 1.82 to 2.03 Å, where Si had 4 O at 1.62 Å (of which 2 O are now 2.57 to 2.89 Å away), and lies 1.6 Å off the site, and one O atom has moved 1.4 Å off its site, and two O have formed a bond of 1.29 Å. At a charge of +2, it has 4 O at 1.82 to 1.96 Å, where Si had 4 O at 1.62 Å (of which 2 O are now 2.52 to 2.76 Å away), and lies 1.7 Å off the site, and one O atom has moved 1.5 Å off its site, and two O have formed a bond of 1.37 Å. At a charge of +3, with one unpaired electron and 83% of the atoms' spin on two O, it has 4 O at 1.82 to 2.05 Å, where Si had 4 O at 1.62 Å (of which 2 O are now 2.75 Å away), and lies 2.0 Å off the site, and one O atom has moved 1.6 Å off its site, and two O have formed a bond of 1.25 Å. At a charge of +4, it has 6 O at 1.90 to 2.18 Å, where Si had 4 O at 1.62 Å (of which 2 O are now 2.90 to 2.95 Å away), and lies 2.2 Å off the site, and one O atom has moved 1.6 Å off its site, and two O have formed a bond of 1.27 Å.", "The defect's own relaxation in DD-RSH-CAM gained 2.94 eV at +4, 0.28 eV at +3, 0.27 eV at +2, 0.19 eV at +1, 0.06 eV at 0, 0.05 eV at −1 and 0.02 eV at −2. With self-interaction taken out, the study in r²SCAN traps a hole 1.69 eV from the valence-band top, at a charge of −1. Methods can differ by half an eV or more on such a carrier, even on one structure.", "The following capture's numbers are only for information, and aren't settled, since one of its two states isn't counted as stable. At a charge of −1 the defect can capture an electron from the conduction-band bottom, which frees 5.34 eV. The atoms then move, by 2.6 amu^½ Å in mass-weighted distance, and give 1.63 eV to phonons, so the emission peaks at 3.72 eV. Of that relaxation, 0.37 eV is the correction for the cell's size, mostly for the ions' polarisation beyond it. The motion and its forces are only those within the cell. By the forces that set off that motion, the phonons' mean energy is 57 meV, and so the Huang–Rhys factor is 29. That makes the band 0.71 eV wide at half its height in the cold, and 0.80 eV at 300 K. The two states' parabolas cross 2.1 eV up, which is the classical barrier to capture without light. Any error in DD-RSH-CAM's gap passes into these energies. This capture is at the level (−1/−2), 2.65 eV above the valence-band top and 5.34 eV below the conduction-band bottom. That isn't among the levels above, since the state at a charge of −1 misses being stable by 0.02 eV where it comes nearest. In that state, with one unpaired electron and 89% of the atoms' spin on one O, it has 4 O at 1.83 to 1.93 Å, where Si had 4 O at 1.62 Å.", "The search can miss holes that are trapped on separate anions, and the hybrid was given a further start for them only where its notes say so, on one choice of atoms. So a state with several holes may lie lower than any here, by some tenths of an eV or more, which would move or add levels on the valence band's side.", "At a charge of +2, some of the holes are in a bond between the host's own O atoms. In DD-RSH-CAM the lowest such bond that we found in the perfect crystal, calculated likewise, has its own level (+2/0) 1.01 eV above the valence-band top. The perfect crystal wasn't tried with several such bonds, which may attract each other, so a level at which a second one forms may still be the host's.", "At a charge of +3 and +4 it has moved so far that it is really an interstitial beside a vacancy.", "This Mg has no valence electron left to give once the defect's charge is −2, so at +2 and +4 the further holes are on the host's atoms."]}, "run_times": ["HSE06 single point, with a search for lower states, in our DFT code, 2 runs (96 atoms): 507 to 1,209 s each on 8 vCPUs (Intel Xeon).", "HSE06 relaxation, with a search for lower states, in our DFT code, 9 runs (96 atoms): 445 to 5,618 s each on 8 vCPUs (AMD EPYC, Intel Xeon).", "HSE06 band edges of the host in our DFT code (12 atoms): 14 s on 16 vCPUs (AMD EPYC).", "HSE06 relaxation of the host's own cell in our DFT code (12 atoms): 37 s on 8 vCPUs (Intel Xeon).", "HSE06 band edges of the host in our DFT code (12 atoms): 145 s on 8 vCPUs (Intel Xeon).", "DD-RSH-CAM single point, with a search for lower states, in our DFT code, 2 runs (96 atoms): 277 to 566 s each on 8 vCPUs (AMD EPYC, Intel Xeon).", "DD-RSH-CAM relaxation, with a search for lower states, in our DFT code, 9 runs (96 atoms): 405 to 11,995 s each on 8 vCPUs (AMD EPYC, Intel Xeon).", "DD-RSH-CAM band edges of the host in our DFT code (12 atoms): 18 s on 16 vCPUs (AMD EPYC).", "DD-RSH-CAM relaxation of the host's own cell in our DFT code (12 atoms): 68 s on 8 vCPUs (AMD EPYC).", "DD-RSH-CAM band edges of the host in our DFT code (12 atoms): 216 s on 8 vCPUs (Intel Xeon).", "HSE06 single point of a reference in our DFT code, 2 runs (2 atoms): 11 to 24 s each on 8 vCPUs (AMD EPYC).", "r²SCAN single point, with a search for lower states, in our DFT code, 6 runs (96 atoms): 110 to 185 s each on 8 vCPUs (Intel Xeon).", "r²SCAN single point of a reference in our DFT code, 2 runs (2 atoms): 3 to 4 s each on 8 vCPUs (AMD EPYC).", "G₀W₀ of the host in our DFT code (12 atoms): 8 s on 16 vCPUs (AMD EPYC).", "G₀W₀ of a doped supercell in our DFT code (96 atoms): 61 s on 16 vCPUs (AMD EPYC)."]}